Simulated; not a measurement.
{"formula": "K2La2SnS6", "space_group": "C2/m", "property": "refractive index and optical absorption", "method": {"name": "r²SCAN+rVV10 by independent particles, moved to HSE06's gap, without excitons, local fields, phonons or spin–orbit coupling", "program": "dft", "known_error": "In our tests on 54 crystals with direct gaps over 1.2 eV, it missed the refractive index measured below the gap by 3% on average, while Abbe numbers were about a quarter too high, and absorption near the edge was often only half the measured."}, "notes": ["r²SCAN+rVV10 misplaces the f levels of La, so the transitions from or to them are unreliable.", "The onsets share the error of HSE06's gap. In our tests on 150 semiconductors to which it gave 1 to 4 eV, HSE06 missed the measured gap by 0.3 eV on average, and was up to about 1 eV too narrow in ionic ones.", "Coordinates of k are in the reciprocal axes of the conventional cell.", "The remaining notes are on the crystal's structure and ground state.", "The gap in r²SCAN+rVV10 is typically 20 to 30% too narrow, by our tests."], "structure": {"cell": {"a": 7.158, "b": 12.168, "c": 7.779, "beta": 107.86}, "sites": [["K", "4g", 0, 0.1713, 0], ["La", "4h", 0, 0.3334, 0.5], ["Sn", "2c", 0, 0, 0.5], ["S", "4i", 0.2268, 0, 0.3008], ["S", "8j", 0.2212, 0.1537, 0.7024]], "relaxed_in": "r²SCAN+rVV10", "starting_structure": "a calculated one from the Alexandria database"}, "values": {"refractive_index_at_long_wavelengths": 2.21, "electronic_permittivity": 4.88, "refractive_index_at_589_nm": 2.38, "refractive_index_at_589_nm_by_polarisation": {"perpendicular to the ab plane": 2.19, "along a": 2.47, "along b": 2.47}, "birefringence_at_long_wavelengths": 0.183, "birefringence_at_589_nm": 0.284, "abbe_number": null, "onset_of_direct_absorption_at_1_per_μm_eV": 2.63, "onset_above_band_gap_eV": 0.24, "onset_of_direct_absorption_at_10_per_μm_eV": 2.77, "direct_absorption_at_589_nm_per_μm": 0, "efficiency_of_an_ideal_solar_cell_0.5_μm_thick_by_direct_absorption_percent": 9.6}, "ground_state": {"method": "r²SCAN+rVV10", "program": "dft", "energy_above_hull_meV_per_atom": 96, "magnetic_order": "none"}, "notes_on_the_results": {"notes": ["Every transition is moved up by 0.59 eV, which makes the least direct gap 2.55 eV, as in HSE06. The band gap in HSE06 is 2.38 eV, and without phonons nothing is absorbed between the two.", "The transition across r²SCAN+rVV10's least direct gap, at a point near k = (0.28, 0.94, −0.28), is weak: its Kane energy 2|p|²/m is 0.05 eV, as a mean over polarisations. The first transition at that point whose mean Kane energy is 1 eV or more lies 1.81 eV higher.", "Some polarisation reaches 1 per μm at 2.56 eV, and at 2.77 eV all of them do, a spread of 0.21 eV. The first polarisation lies along b and the last nearly perpendicular to the ab plane, 90° apart.", "Up to 10 eV, the mean ε₂, smoothed by 0.1 eV, has 5 peaks, of which the lowest in energy and the most prominent are 3.2 at 2.9 eV, 8.5 at 5.4 eV, 8.9 at 7.3 eV and 6.5 at 8.1 eV.", "The mean index rises by 0.2740 from 656 to 486 nm, for an Abbe number of 5.0, which doesn't count, since the crystal absorbs at or near those wavelengths.", "Sunlight (AM1.5G) offers 7.7 mA/cm² above the band gap of 2.38 eV, of which a film 500 nm thick on a mirror, with no reflection at its front, absorbs 5.0 by direct transitions. With only the radiative loss of a perfect absorber with that gap, a film's efficiency would be 9.6%."]}, "run_times": {"this_property": ["HSE06 single point with band energies (11 atoms, 30 k-points, bands at 6 k-points): 18 s on 16 vCPUs (Intel Xeon).", "r²SCAN+rVV10 single point with independent-particle optics (11 atoms, 63 k-points, 127 bands, k·p interpolation between the k-points): 2.0 min on 4 vCPUs (Intel Xeon).", "r²SCAN+rVV10 single point with independent-particle optics (11 atoms, 63 k-points, 1 k-point for the optics, 45 empty bands): 47 s on 4 vCPUs (Intel Xeon).", "Together these used 16 vCPU-minutes."]}}